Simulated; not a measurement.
{"formula": "CsRbBe2Br6", "space_group": "C2/c", "property": "spin–orbit splittings at the band edges", "method": {"name": "r²SCAN with spin–orbit coupling", "program": "dft", "known_error": "In our tests on 11 semiconductors with no atom heavier than tellurium, r²SCAN's split-off energies were typically 5% under the measured ones (in Carrier and Wei, arXiv:cond-mat/0403409), while its gaps are usually too narrow, and its spin splittings have had only one test against measurement (Sakano et al., arXiv:1205.3005)."}, "notes": ["The bands, and so the gap, were made self-consistent with spin–orbit coupling, with no atom moved.", "The crystal has an inversion, which with time reversal keeps every level twofold, so no band's spins are split.", "Coordinates of k are in the reciprocal axes of the conventional cell.", "The remaining notes are on the crystal's structure and ground state.", "The gap of a halide in r²SCAN+rVV10 is typically 25 to 35% too narrow, by our tests."], "values": {"r²SCAN_gap_without_the_coupling_eV": 5.12, "r²SCAN_gap_with_the_coupling_eV": 5.09, "valence_top_at": "near k = (0.67, 0, −0.62)", "conduction_bottom_at": "Γ", "valence_spin_splitting_meV": 0, "valence_spin_splitting_coefficient_α_eV_Å": 0, "conduction_spin_splitting_meV": 0, "conduction_spin_splitting_coefficient_α_eV_Å": 0}, "structure": {"cell": {"a": 12.604, "b": 12.805, "c": 9.969, "beta": 113.35}, "sites": [["Cs", "4e", 0, 0.1434, 0.25], ["Rb", "4e", 0, 0.6061, 0.25], ["Be", "8f", 0.2462, 0.1081, 0.6838], ["Br", "8f", 0.0993, 0.3914, 0.133], ["Br", "8f", 0.1597, 0.2487, 0.6175], ["Br", "8f", 0.1859, 0.0279, 0.0642]], "relaxed_in": "r²SCAN+rVV10", "starting_structure": "a calculated one from the Alexandria database"}, "ground_state": {"method": "r²SCAN+rVV10", "program": "dft", "energy_above_hull_meV_per_atom": 71, "magnetic_order": "none"}, "notes_on_the_results": {"notes": ["Without the coupling, neither edge is a threefold level that lies clear of the other bands, so no split-off energy is given."]}, "run_times": {"this_property": ["r²SCAN single point (20 atoms, 12 k-points): 8 s on 4 vCPUs (Intel Xeon).", "r²SCAN single point (20 atoms, 60 k-points): 13 s on 16 vCPUs (Intel Xeon).", "r²SCAN single point with band energies, 2 runs (20 atoms, 12 k-points): 11 s (bands at 31 k-points) and 16 s (bands at 60 k-points) on 16 vCPUs (Intel Xeon).", "r²SCAN+SOC single point with band energies (20 atoms, 12 k-points, with a search for the band edges over many further k-points): 31 s on 16 vCPUs (Intel Xeon).", "Together these used 19 vCPU-minutes."]}}